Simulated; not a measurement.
{"formula": "CoRh2Pt5", "space_group": "Fmmm", "property": "plasma frequency and Fermi velocity", "method": {"name": "r²SCAN", "program": "The DFT code and BoltzTraP2 26.3.1", "known_error": "In our tests on 28 metals, its plasma frequencies missed the measured ones by 13% in the median and were mostly too high, most of all in the magnets Fe and FeSn, at 1.7 and 2.6 times the measured."}, "notes": ["BoltzTraP2 interpolated the bands from 5782 irreducible k-points. The sums over the Fermi surface are at 300 K, without spin–orbit coupling. The plasma frequency is Drude's, unscreened. All electrons are taken to have one mean free path λ, which isn't calculated. Correlations that make electrons heavier are left out.", "These are the figures of the magnetic order that is given, and can change much with that order.", "The remaining notes are on the crystal's structure and ground state.", "r²SCAN puts the magnetic metals Cr, Fe and Co too low in energy beside many of their compounds, so one that has been made can seem unstable, most of all where that element is among its competing phases.", "The magnetic orders were compared without spin–orbit coupling, which is strong on Rh, and can change which is lowest.", "r²SCAN can give a metal moments that are too large, or that the real one lacks, and can choose the wrong order."], "values": {"plasma_frequency_eV": 5.27, "rms_fermi_velocity_1e5_m_per_s": 3.83, "resistivity_times_mean_free_path_1e-16_ohm_m2": 7.86, "lowest_plasma_frequency_eV": 5.04, "highest_plasma_frequency_eV": 5.41, "resistivity_times_mean_free_path_along_best_axis_1e-16_ohm_m2": 7.71, "resistivity_times_mean_free_path_along_worst_axis_1e-16_ohm_m2": 8.15, "spin_polarisation_of_current_percent": 3}, "structure": {"cell": {"a": 5.466, "b": 7.799, "c": 10.958}, "sites": [["Co", "4a", 0, 0, 0], ["Rh", "8i", 0, 0, 0.2504], ["Pt", "4b", 0, 0, 0.5], ["Pt", "16j", 0.25, 0.25, 0.125]], "relaxed_in": "r²SCAN", "starting_structure": "a calculated one from the Alexandria database"}, "ground_state": {"method": "r²SCAN", "program": "dft", "energy_above_hull_meV_per_atom": 23, "magnetic_order": "ferromagnetic"}, "notes_on_the_results": {"notes": ["The plasma frequency is 5.41 eV along c, 5.36 along a and 5.04 along b, with a root mean square of 5.27.", "The resistivity times λ is 7.71 × 10⁻¹⁶ Ω m² along a, 7.74 along c and 8.15 along b, with a harmonic mean of 7.86.", "The mean plasma frequency is 3.78 eV for the majority spin and 3.68 eV for the minority spin, which add in squares. In these sums the two spins have 0.46 and 0.60 states per eV and atom, with root-mean-square velocities of 4.18 and 3.55 × 10⁵ m/s. With one relaxation time, the current's spin polarisation is 3%, in favour of the majority spin."]}, "run_times": {"this_property": ["r²SCAN single point with band energies, 25 runs (8 atoms, 972 k-points, spin-polarised): from 27 s (bands at 320 k-points) to 52 s (bands at 482 k-points) on 16 vCPUs (AMD EPYC), summing to 15 min.", "BoltzTraP2, band interpolation and Boltzmann transport, 4 runs (8 atoms): from 13 s (19 bands, 106 irreducible k-points) to 41 s (20 bands, 2,032 irreducible k-points) on 4 vCPUs (AMD EPYC), summing to 87 s.", "BoltzTraP2, band interpolation and Boltzmann transport (8 atoms, 20 bands, 5,782 irreducible k-points): 1.9 min on 32 vCPUs (AMD EPYC).", "Together these used 5.2 vCPU-hours."]}}